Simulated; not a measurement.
{"formula": "Y2AlSi2", "space_group": "Immm", "property": "Raman spectrum", "method": {"name": "harmonic modes at Γ, from force constants by perturbation theory in r²SCAN", "program": "The DFT code, with our own scripts for the modes and their symmetries", "known_error": "In our tests on 8 metals, half of 23 measured Raman lines were met within 2.1%, but three were 13 to 15% off."}, "notes": ["Only a few kinds of bond are examined in naming a mode's motion, so it may also stretch others.", "The lines' areas aren't calculated.", "The k-points can move a metal's low modes far: in our tests a denser mesh raised one by half in one metal, and made a large imaginary one real in another."], "caution": "Some of these results are doubtful; see the notes after them.", "structure": {"cell": {"a": 4.076, "b": 5.706, "c": 8.755}, "sites": [["Y", "4i", 0, 0, 0.2894], ["Al", "2b", 0, 0.5, 0.5], ["Si", "4g", 0, 0.2898, 0]], "relaxed_in": "r²SCAN", "starting_structure": "a measured one from the Crystallography Open Database"}, "values": {"lines_allowed_by_symmetry": 6, "strongest_line_cm-1": null, "strongest_line_percent_of_area": null, "strongest_line_efficiency_1e-9_per_cm_per_sr": null, "total_efficiency_1e-9_per_cm_per_sr": null, "lines": [{"frequency_cm-1": 145, "symmetry": "B3g", "kinetic_energy_and_motion": "Y 89%"}, {"frequency_cm-1": 167, "symmetry": "Ag", "kinetic_energy_and_motion": "Y 97%"}, {"frequency_cm-1": 168, "symmetry": "B2g", "kinetic_energy_and_motion": "Y 100%"}, {"frequency_cm-1": 257, "symmetry": "B3g", "kinetic_energy_and_motion": "Si 89%"}, {"frequency_cm-1": 274, "symmetry": "B1g", "kinetic_energy_and_motion": "Si 100%"}, {"frequency_cm-1": 367, "symmetry": "Ag", "kinetic_energy_and_motion": "Si 97%; stretches Si–Si"}], "optical_modes_by_where_symmetry_allows_them": {"Raman": "2Ag + B1g + B2g + 2B3g", "infrared": "2B1u + 2B2u + 2B3u"}}, "ground_state": {"method": "r²SCAN", "program": "dft", "energy_above_hull_meV_per_atom": 0, "magnetic_order": "none"}, "notes_on_the_results": {"notes": ["In r²SCAN the crystal has no gap, so any laser would be in resonance.", "A separate calculation of its harmonic spectrum, by frozen waves, found no imaginary mode at its own wavevectors."]}, "run_times": {"this_property": ["r²SCAN DFPT Γ-point phonons with their ground state (5 atoms, 864 k-points): 75 s on 16 vCPUs (AMD EPYC)."]}}